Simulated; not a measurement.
{"formula": "La2Pt2Te", "space_group": "P4/mbm", "property": "plasma frequency and Fermi velocity", "method": {"name": "r²SCAN+rVV10", "program": "The DFT code and BoltzTraP2 26.3.1", "known_error": "In our tests on 28 metals, its plasma frequencies missed the measured ones by 13% in the median and were mostly too high, most of all in the magnets Fe and FeSn, at 1.7 and 2.6 times the measured."}, "notes": ["BoltzTraP2 interpolated the bands from 225 irreducible k-points. The sums over the Fermi surface are at 300 K, without spin–orbit coupling. The plasma frequency is Drude's, unscreened. All electrons are taken to have one mean free path λ, which isn't calculated. Correlations that make electrons heavier are left out."], "structure": {"cell": {"a": 7.985, "c": 3.898}, "sites": [["La", "4g", 0.1776, 0.6776, 0], ["Pt", "4h", 0.3779, 0.8779, 0.5], ["Te", "2b", 0, 0, 0.5]], "relaxed_in": "r²SCAN+rVV10", "starting_structure": "a calculated one from the Alexandria database"}, "values": {"plasma_frequency_eV": 3.12, "rms_fermi_velocity_1e5_m_per_s": 5.51, "resistivity_times_mean_free_path_1e-16_ohm_m2": 29.0, "lowest_plasma_frequency_eV": 3.03, "highest_plasma_frequency_eV": 3.17, "resistivity_times_mean_free_path_along_best_axis_1e-16_ohm_m2": 27.6, "resistivity_times_mean_free_path_along_worst_axis_1e-16_ohm_m2": 32.5}, "ground_state": {"method": "r²SCAN+rVV10", "program": "dft", "energy_above_hull_meV_per_atom": 88, "magnetic_order": "none"}, "notes_on_the_results": {"notes": ["The plasma frequency is 3.17 eV in the ab plane and 3.03 along c, with a root mean square of 3.12. On their own k-mesh, these sums have 0.31 states per eV and atom at the Fermi level.", "The resistivity times λ is 27.6 × 10⁻¹⁶ Ω m² in the ab plane and 32.5 along c, with a harmonic mean of 29.0."]}, "run_times": {"this_property": ["r²SCAN+rVV10 single point with band energies, 5 runs (10 atoms, 180 k-points): from 6 s (bands at 42 k-points) to 23 s (bands at 320 k-points) on 16 vCPUs (AMD EPYC), summing to 76 s.", "BoltzTraP2, band interpolation and Boltzmann transport, 3 runs (10 atoms, 6 bands): from 3 s (225 irreducible k-points) to 4 s (96 irreducible k-points) on 4 vCPUs (AMD EPYC), summing to 11 s.", "Together these used 21 vCPU-minutes."]}}